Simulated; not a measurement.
{"formula": "Sn4As3", "space_group": "R-3m", "property": "formation and cohesive energy", "units": {"formation energy": "eV per atom", "cohesive energy": "eV per atom"}, "notes": ["These energies are for 0 K, without zero-point motion, and without spin–orbit coupling unless their method names it.", "The starting structure is a calculated one from the Materials Project, with 7 atoms in the primitive cell.", "A method without structure_from relaxed the crystal itself. Its time sums all of its runs on this crystal, with any search of magnetic orders. A method with structure_from starts from that ground state, whose runs its time leaves out, and so does one with relaxed_again_from, which then relaxes the crystal by its own method. Runs on elements and free atoms, which many crystals share, are mostly left out too. Machines differ, so like runs' times can differ severalfold. K-points are counted before symmetry."], "notes_on_several_methods": [{"methods": ["r²SCAN", "r²SCAN+D3", "r²SCAN+D4", "r²SCAN, corrected for spin–orbit coupling"], "note": "r²SCAN puts grey tin, the reference for Sn, too far below white tin, so a metal's formation energy can be about 0.1 eV too high for each Sn atom."}], "calculated": {"the local density approximation": [{"method": "LDA", "program": "our DFT code", "notes": ["Its PAW files were made for PBE, and in tests two programs' LDA formation energies typically differed by 0.01 eV per atom, and by 0.02 in oxides."], "values": {"formation energy": -0.091}, "vCPU_hours": 0.2, "longest_run": "Our DFT code, LDA single point (7 atoms, 675 k-points): 43 s on 4 vCPUs (Intel Xeon)"}], "GGAs": [{"method": "AM05", "program": "VASP 6.6.1", "values": {"formation energy": -0.09}}, {"method": "BLYP", "program": "our DFT code", "values": {"formation energy": 0.029}, "vCPU_hours": 0.26, "longest_run": "Our DFT code, BLYP relaxation (7 atoms, 256 k-points, 8 steps): 52 s on 4 vCPUs (Intel Xeon)"}, {"method": "PBE", "program": "our DFT code", "values": {"formation energy": -0.076}, "vCPU_hours": 0.13, "longest_run": "Our DFT code, PBE relaxation (7 atoms, 256 k-points, 6 steps): 44 s on 4 vCPUs (Intel Xeon)"}, {"method": "PBEsol", "program": "our DFT code", "values": {"formation energy": -0.091}, "vCPU_hours": 0.19, "longest_run": "Our DFT code, PBEsol relaxation (7 atoms, 256 k-points, 7 steps): 49 s on 4 vCPUs (Intel Xeon)"}, {"method": "revPBE", "program": "our DFT code", "values": {"formation energy": -0.034}, "vCPU_hours": 0.22, "longest_run": "Our DFT code, revPBE relaxation (7 atoms, 256 k-points, 7 steps): 50 s on 4 vCPUs (Intel Xeon)"}, {"method": "RPBE", "program": "our DFT code", "values": {"formation energy": -0.021}, "vCPU_hours": 0.26, "longest_run": "Our DFT code, RPBE single point with band energies (7 atoms, 338 k-points, bands at 144 k-points): 66 s on 4 vCPUs (Intel Xeon)"}], "GGAs with dispersion forces": [{"method": "BEEF-vdW", "program": "VASP 6.6.1", "values": {"formation energy": -0.054}}, {"method": "optB86b-vdW", "program": "VASP 6.6.1", "values": {"formation energy": -0.1}}, {"method": "optB88-vdW", "program": "VASP 6.6.1", "values": {"formation energy": -0.095}}, {"method": "PBE+D3", "program": "our DFT code", "values": {"formation energy": -0.094}, "vCPU_hours": 0.24, "longest_run": "Our DFT code, PBE+D3 single point with band energies (7 atoms, 338 k-points, bands at 140 k-points): 55 s on 4 vCPUs (Intel Xeon)"}, {"method": "rev-vdW-DF2", "program": "VASP 6.6.1", "values": {"formation energy": -0.105}}, {"method": "revPBE+D3", "program": "our DFT code", "values": {"formation energy": -0.087}, "vCPU_hours": 0.24, "longest_run": "Our DFT code, revPBE+D3 single point with band energies (7 atoms, 338 k-points, bands at 140 k-points): 64 s on 4 vCPUs (Intel Xeon)"}, {"method": "rVV10", "program": "VASP 6.6.1", "values": {"formation energy": -0.084}}, {"method": "vdW-DF-cx", "program": "VASP 6.6.1", "values": {"formation energy": -0.094}}, {"method": "vdW-DF2", "program": "VASP 6.6.1", "values": {"formation energy": -0.036}}, {"method": "vdW-DF3-opt2", "program": "VASP 6.6.1", "values": {"formation energy": -0.1}}], "meta-GGAs": [{"method": "LAK", "program": "VASP 6.6.1", "values": {"formation energy": 0.078}}, {"method": "MS2", "program": "VASP 6.6.1", "values": {"formation energy": -0.074}}, {"method": "OFR2", "program": "VASP 6.6.1", "notes": ["In our tests this functional took one or more elements, which it isn't run on, to energies that seem too low by over 0.1 eV per atom. A compound could do the same."], "values": {"formation energy": -0.087}}, {"method": "r²SCAN", "program": "our DFT code", "values": {"formation energy": -0.052, "cohesive energy": 3.15}, "vCPU_hours": 0.14, "longest_run": "Our DFT code, r²SCAN relaxation (7 atoms, 256 k-points, 5 steps): 50 s on 4 vCPUs (AMD EPYC 7R43)", "notes_on_the_results": {"notes": ["Its formation energy is from grey Sn (space group Fd-3m) and black As (space group Cmce, not its usual form)."]}}, {"method": "r²SCAN+D3", "program": "our DFT code", "values": {"formation energy": -0.08}, "vCPU_hours": 0.16, "longest_run": "Our DFT code, r²SCAN+D3 relaxation (7 atoms, 256 k-points, 6 steps): 48 s on 4 vCPUs (Intel Xeon)"}, {"method": "r²SCAN+D4", "program": "our DFT code", "values": {"formation energy": -0.074}, "vCPU_hours": 0.12, "longest_run": "Our DFT code, r²SCAN+D4 single point (7 atoms, 64 k-points, spin-polarised): 26 s on 4 vCPUs (Intel Xeon)"}, {"method": "r²SCAN+rVV10", "program": "our DFT code", "values": {"formation energy": -0.087, "cohesive energy": 3.38}, "vCPU_hours": 0.6, "longest_run": "Our DFT code, r²SCAN+rVV10 single point with band energies (7 atoms, 338 k-points, bands at 140 k-points): 61 s on 16 vCPUs (Intel Xeon)"}, {"method": "SCAN", "program": "VASP 6.6.1", "values": {"formation energy": -0.025}}, {"method": "r²SCAN+rVV10, corrected for spin–orbit coupling", "program": "our DFT code", "structure_from": "r²SCAN+rVV10", "spin_orbit_shift_from": {"formation energy": "r²SCAN+rVV10+SOC in our DFT code"}, "values": {"formation energy": -0.081}, "vCPU_hours": 0.1, "longest_run": "Our DFT code, r²SCAN+rVV10+SOC single point with density of states (7 atoms, 98 k-points, 784-point k-mesh for the density of states): 23 s on 16 vCPUs (AMD EPYC)"}, {"method": "r²SCAN, corrected for spin–orbit coupling", "program": "our DFT code", "structure_from": "r²SCAN", "spin_orbit_shift_from": {"formation energy": "r²SCAN+SOC in our DFT code"}, "values": {"formation energy": -0.046}, "vCPU_hours": 0.037, "longest_run": "Our DFT code, r²SCAN+SOC single point with density of states (7 atoms, 98 k-points, 784-point k-mesh for the density of states): 33 s on 4 vCPUs (Intel Xeon 6975P-C)", "notes_on_the_results": {"notes": ["Its formation energy is from grey Sn (space group Fd-3m) and black As (space group Cmce, not its usual form)."]}}], "hybrid functionals": [{"method": "B3LYP", "program": "our DFT code", "values": {"formation energy": 0.069}, "vCPU_hours": 1.5, "longest_run": "Our DFT code, B3LYP relaxation (7 atoms, 100 k-points, 7 steps): 3.6 min on 16 vCPUs (AMD EPYC)"}, {"method": "HSE06", "program": "our DFT code", "values": {"formation energy": -0.034}, "vCPU_hours": 1.3, "longest_run": "Our DFT code, HSE06 relaxation (7 atoms, 100 k-points, 6 steps): 3.9 min on 16 vCPUs (Intel Xeon)"}, {"method": "HSE06+D3", "program": "our DFT code", "values": {"formation energy": -0.106}, "vCPU_hours": 1.6, "longest_run": "Our DFT code, HSE06+D3 relaxation (7 atoms, 100 k-points, 7 steps): 4.5 min on 16 vCPUs (AMD EPYC)"}, {"method": "HSEsol", "program": "our DFT code", "values": {"formation energy": -0.063}, "vCPU_hours": 8.0, "longest_run": "Our DFT code, HSEsol relaxation (7 atoms, 100 k-points, 6 steps): 29 min on 16 vCPUs (Intel Xeon)"}, {"method": "PBE0", "program": "our DFT code", "values": {"formation energy": -0.013}, "vCPU_hours": 9.8, "longest_run": "Our DFT code, PBE0 relaxation (7 atoms, 100 k-points, 6 steps): 36 min on 16 vCPUs (Intel Xeon)"}, {"method": "r²SCAN0", "program": "our DFT code", "values": {"formation energy": 0.017}, "vCPU_hours": 8.4, "longest_run": "Our DFT code, r²SCAN0 relaxation (7 atoms, 100 k-points, 6 steps): 31 min on 16 vCPUs (Intel Xeon)"}, {"method": "r²SCANh", "program": "our DFT code", "values": {"formation energy": -0.023}, "vCPU_hours": 13, "longest_run": "Our DFT code, r²SCANh relaxation (7 atoms, 100 k-points, 6 steps): 50 min on 16 vCPUs (Intel Xeon)"}, {"method": "HSE06, corrected for spin–orbit coupling", "program": "our DFT code", "structure_from": "HSE06", "spin_orbit_shift_from": {"formation energy": "r²SCAN+SOC in our DFT code"}, "values": {"formation energy": -0.027}, "vCPU_hours": 0.044, "longest_run": "Our DFT code, r²SCAN+SOC single point with density of states (7 atoms, 98 k-points, 784-point k-mesh for the density of states): 10 s on 16 vCPUs (Intel Xeon)"}]}, "without_a_value": [{"methods": ["revTPSS in VASP"], "why": "Our set-up doesn't run it."}, {"methods": ["r²SCAN-L in VASP"], "why": "Our set-up doesn't run it."}]}